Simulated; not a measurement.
{"material": "ScNi on 4H-SiC(0001)", "family": "contacts to silicon carbide", "design": {"semiconductor": "4H-SiC", "face": "(0001)", "contact": "ScNi"}, "name": "ScNi on 4H-SiC(0001)", "semiconductor": "4H-SiC", "semiconductor_face": "(0001)", "contact": "ScNi", "contact_structure": "relaxed from COD 1523178", "contact_space_group": "Pm-3m", "spin": "none, so any magnetic order is left out", "terminating_element": null, "segregated_element": null, "method": "Periodic cells of alternating semiconductor and contact, each with two interfaces and its own orientation of the contact, which takes the strain. The learned potential PET-MAD chose each cell's endings and arrangement. Our DFT code then relaxed all but the semiconductor's middle in r²SCAN (PAW, 480 eV). A barrier joins r²SCAN's Fermi level to the bulk's HSE06 band edges through the electrostatic potential in that middle, with spin–orbit coupling in the valence edge. It is the named face's, and the interface energy is the mean of that face's and the opposite one's. The interface energy is against the bulk semiconductor and the strained contact, whose strain energy is the learned potential's, at the chemical potentials given, and against the pure element for any added atoms. A relaxation has settled once its forces are under 0.12 eV/Å and the next step promises under 0.03 eV, or once they are under 0.35 eV/Å and two steps have gained under 0.03 eV.", "check_against_measurements": {"summary": "This method failed its comparison with measurements on such contacts. Against 8 published barriers of cleanly laid or reacted contacts on bare 6H-SiC, it was 0.39 eV off (root mean square), and 0.18 eV too high on average. Seven more, on oxygen-covered 3C-SiC, were 0.71 eV too low. Over all 15, the difference between two contacts was 0.51 eV off, which is worse than the 0.41 eV of predicting none, and had the right sign in only 12 of 23 pairs that differ by 0.2 eV or more. Most compounds, and interface energies, are unchecked. The calculated gaps are 0.11 to 0.14 eV under the measured ones in Hara's thesis (Kyoto University). So these values are this method's, and aren't known to be a real contact's.", "properties": {}}, "notes": ["on this polar face the barrier is rough, as the potential's slope in the semiconductor's middle is followed in a straight line to the face", "every interface is clean and at 0 K; the search lets the outer 3 to 4 Å of each crystal mix, which for a reactive metal can take up most or all of the contact, as that may be only 11 Å thick", "the search is short and can miss the lowest arrangement, and the barriers have no image lowering or band bending", "the k-mesh is shifted to leave out the zone's centre, so states at a band's very edge aren't sampled; a negative barrier means that the Fermi level lies in the band, and its size is rough", "VASP supplied the band edges' small steps from the k-mesh to the true extrema, and the spin–orbit shift", "the search could add or remove outer atoms, so the element that meets the contact needn't be the one that usually ends this face"], "caution": "Some of these results are doubtful; see the notes after them.", "electron_barrier_eV": 1.11, "hole_barrier_eV": 2.03, "hse06_band_gap_eV": 3.14, "interface_energy_J_per_m2": 1.08, "values_are": "means over the cells", "cells_without_a_result": 0, "barrier_standard_error_eV": 0.16, "barrier_standard_error_is": "from the 0.27 eV by which such a contact's cells usually scatter", "chemical_potentials_against_the_elements_eV": {"Si": -0.36, "C": -0.36, "Sc": -0.49, "Ni": -0.49}, "cells": [{"contact_face": "(111)", "contact_strains_percent": [3.7, 3.7], "area_angstrom2": 73.7, "formula": "C72Ni28Sc31Si78", "electron_barrier_eV": 1.14, "hole_barrier_eV": 2.0, "interface_energy_J_per_m2": 1.01, "rough_electron_barrier_at_the_opposite_face_eV": 2.28, "k_mesh": [4, 4, 1], "largest_force_eV_per_angstrom": 0.168, "relaxation_settled": true, "thickest_mixed_layer_angstrom": 2.0, "contact_atoms": 59, "contact_atoms_over_3.6_angstrom_from_the_semiconductors": 33, "structure_from_the_learned_potential": {"lattice_angstrom": [[9.227, 0.0, 0.0], [-4.614, 7.991, 0.0], [-0.794, -0.155, 34.732]], "species": ["Ni", "Ni", "Ni", "Ni", "Sc", "Sc", "Sc", "Sc", "Ni", "Si", "Sc", "Ni", "Ni", "Ni", "Sc", "Sc", "Si", "Sc", "Sc", "Si", "Si", "Si", "Si", "C", "C", "C", "C", "C", "C", "C", "C", "C", "Si", "Si", "Si", "Si", "Si", "Si", "Si", "Si", "Si", "C", "C", "C", "C", "C", "C", "C", "C", "C", "Si", "Si", "Si", "Si", "Si", "Si", "Si", "Si", "Si", "C", "C", "C", "C", "C", "C", "C", "C", "C", "Si", "Si", "Si", "Si", "Si", "Si", "Si", "Si", "Si", "C", "C", "C", "C", "C", "C", "C", "C", "C", "Si", "Si", "Si", "Si", "Si", "Si", "Si", "Si", "Si", "C", "C", "C", "C", "C", "C", "C", "C", "C", "Si", "Si", "Si", "Si", "Si", "Si", "Si", "Si", "Si", "C", "C", "C", "C", "C", "C", "C", "C", "C", "Si", "Si", "Si", "Si", "Si", "Si", "Si", "Si", "Si", "C", "C", "C", "C", "C", "C", "C", "C", "C", "Si", "Si", "Si", "Si", "Si", "Si", "Si", "Si", "Si", "C", "C", "C", "C", "C", "C", "C", "C", "C", "Si", "Si", "Si", "Si", "Si", "Si", "Si", "Si", "Si", "Ni", "Ni", "Ni", "Ni", "Sc", "Sc", "Sc", "Sc", "Sc", "Sc", "Ni", "Ni", "Ni", "Ni", "Sc", "Sc", "Sc", "Sc", "Ni", "Ni", "Ni", "Ni", "Sc", "Sc", "Sc", "Sc", "Ni", "Ni", "Ni", "Ni", "Sc", "Sc", "Sc", "Sc", "Ni", "Ni", "Ni", "Ni", "Sc", "Sc", "Sc", "Sc"], "cartesian_positions_angstrom": [[-3.042, 7.326, -13.858], [1.59, 7.187, -13.931], [-0.769, 3.608, -13.655], [3.591, 3.343, -13.35], [3.833, 5.989, -12.872], [-0.649, 6.088, -12.807], [6.125, 2.985, -12.559], [1.363, 3.316, -12.021], [-3.053, 5.717, -11.569], [6.185, 0.242, -11.961], [1.613, 0.429, -11.774], [4.213, 1.633, -11.374], [8.12, 1.69, -11.384], [1.595, 5.917, -11.298], [4.412, 4.209, -10.187], [-1.368, 4.227, -10.147], [6.152, 1.888, -9.974], [3.368, 7.407, -9.987], [-0.21, 7.401, -9.961], [2.75, 1.888, -9.741], [-3.041, 6.88, -9.685], [0.341, 1.89, -9.744], [1.552, 4.45, -9.655], [6.152, 1.769, -7.964], [4.59, 4.427, -7.913], [-1.518, 4.428, -7.898], [3.048, 1.776, -7.859], [0.024, 1.774, -7.864], [-3.076, 7.065, -7.812], [1.538, 4.457, -7.8], [3.079, 7.113, -7.838], [-0.005, 7.112, -7.819], [6.148, 3.576, -7.331], [-1.504, 6.174, -7.247], [4.576, 6.173, -7.255], [7.686, 0.878, -7.268], [1.54, 6.268, -7.247], [3.099, 3.564, -7.234], [4.616, 0.883, -7.264], [-0.024, 3.563, -7.233], [1.537, 0.864, -7.214], [1.538, 6.219, -5.338], [4.618, 0.904, -5.36], [3.076, 3.546, -5.339], [4.609, 6.207, -5.34], [7.685, 0.903, -5.361], [6.151, 3.547, -5.381], [-1.535, 6.207, -5.338], [1.537, 0.883, -5.337], [-0.001, 3.547, -5.339], [3.074, 7.106, -4.738], [6.151, 1.788, -4.733], [4.618, 4.434, -4.734], [-3.077, 7.088, -4.723], [-0.004, 1.776, -4.725], [-1.544, 4.434, -4.733], [-0.001, 7.107, -4.737], [3.079, 1.775, -4.724], [1.537, 4.445, -4.723], [3.076, 7.103, -2.836], [6.152, 1.776, -2.836], [4.614, 4.44, -2.836], [-3.076, 7.103, -2.836], [0.0, 1.776, -2.836], [-1.538, 4.44, -2.836], [0.0, 7.103, -2.836], [3.076, 1.776, -2.836], [1.538, 4.44, -2.836], [0.0, 0.0, -2.205], [7.69, 2.664, -2.205], [6.152, 5.327, -2.205], [-1.538, 7.991, -2.205], [1.538, 2.664, -2.205], [0.0, 5.327, -2.205], [1.538, 7.991, -2.205], [4.614, 2.664, -2.205], [3.076, 5.327, -2.205], [0.0, 0.0, -0.312], [7.69, 2.664, -0.312], [6.152, 5.327, -0.312], [-1.538, 7.991, -0.312], [1.538, 2.664, -0.312], [0.0, 5.327, -0.312], [1.538, 7.991, -0.312], [4.614, 2.664, -0.312], [3.076, 5.327, -0.312], [3.076, 7.103, 0.312], [6.152, 1.776, 0.312], [4.614, 4.44, 0.312], [-3.076, 7.103, 0.312], [0.0, 1.776, 0.312], [-1.538, 4.44, 0.312], [0.0, 7.103, 0.312], [3.076, 1.776, 0.312], [1.538, 4.44, 0.312], [3.076, 7.103, 2.199], [6.152, 1.776, 2.199], [4.614, 4.44, 2.199], [-3.076, 7.103, 2.199], [0.0, 1.776, 2.199], [-1.538, 4.44, 2.199], [0.0, 7.103, 2.199], [3.076, 1.776, 2.199], [1.538, 4.44, 2.199], [1.538, 6.215, 2.83], [4.614, 0.888, 2.83], [3.076, 3.552, 2.83], [4.614, 6.215, 2.83], [7.69, 0.888, 2.83], [6.152, 3.552, 2.83], [-1.538, 6.215, 2.83], [1.538, 0.888, 2.83], [0.0, 3.552, 2.83], [1.538, 6.213, 4.732], [4.613, 0.891, 4.732], [3.076, 3.554, 4.74], [4.619, 6.209, 4.732], [7.69, 0.89, 4.732], [6.15, 3.556, 4.731], [-1.536, 6.213, 4.72], [1.544, 0.892, 4.733], [0.004, 3.554, 4.731], [3.08, 7.1, 5.343], [6.15, 1.781, 5.349], [4.613, 4.436, 5.367], [-3.071, 7.103, 5.336], [0.003, 1.778, 5.349], [-1.536, 4.44, 5.34], [-0.001, 7.104, 5.336], [3.079, 1.781, 5.363], [1.54, 4.439, 5.362], [-0.001, 7.104, 7.221], [-3.076, 7.106, 7.22], [-1.536, 4.446, 7.225], [3.075, 7.106, 7.234], [0.002, 1.779, 7.242], [6.149, 1.777, 7.241], [3.075, 1.782, 7.278], [1.545, 4.441, 7.276], [4.607, 4.443, 7.282], [-4.613, 7.992, 7.848], [1.535, 7.991, 7.849], [-1.539, 2.67, 7.847], [-1.538, 7.982, 7.849], [-0.006, 5.335, 7.85], [-3.067, 5.337, 7.851], [1.522, 2.659, 7.906], [3.074, 5.353, 7.91], [4.629, 2.659, 7.907], [-4.602, 7.989, 9.726], [1.522, 7.987, 9.725], [-1.538, 2.68, 9.725], [-0.023, 5.341, 9.736], [-1.542, 7.971, 9.738], [-3.058, 5.342, 9.738], [3.075, 5.371, 9.856], [1.501, 2.646, 9.854], [4.651, 2.645, 9.854], [1.508, 4.459, 10.37], [3.076, 1.746, 10.37], [4.644, 4.459, 10.375], [0.007, 7.11, 10.39], [-3.088, 7.111, 10.392], [-1.539, 4.43, 10.391], [-0.109, 1.716, 10.469], [3.074, 7.233, 10.468], [6.262, 1.712, 10.47], [3.072, 0.074, 11.97], [0.058, 5.288, 11.967], [6.101, 5.297, 11.976], [7.667, 0.875, 12.436], [4.623, 2.658, 12.494], [1.531, 2.658, 12.499], [3.076, 5.344, 12.496], [-1.527, 3.358, 13.171], [-4.0, 7.653, 13.176], [0.913, 7.636, 13.166], [-1.541, 6.235, 13.83], [3.078, 6.579, 14.513], [0.484, 2.041, 14.558], [5.714, 2.018, 14.499], [5.442, 4.911, 14.782], [7.695, 0.882, 15.521], [0.724, 4.902, 14.798], [3.07, 0.87, 14.847], [-1.529, 3.586, 15.821], [-3.844, 7.527, 15.802], [3.087, 3.561, 14.527], [0.75, 7.514, 15.758], [3.098, 5.86, 16.871], [5.164, 2.388, 16.848], [-1.549, 6.245, 16.577], [0.992, 2.39, 16.963], [5.54, 4.97, 17.528], [7.689, 0.856, 18.079], [0.601, 4.975, 17.47], [3.108, 0.896, 17.772], [0.78, 7.572, 18.367], [3.154, 3.372, 18.896], [-3.813, 7.621, 18.431], [-1.554, 3.443, 18.438], [3.086, 6.317, 19.396], [5.485, 2.16, 19.482], [-1.478, 6.183, 19.31], [0.844, 1.977, 19.848], [3.201, 0.74, 20.598], [0.723, 4.675, 20.01], [7.632, 0.854, 20.668], [5.506, 4.884, 20.079]]}, "structure_relaxed_in_r2scan": {"lattice_angstrom": [[9.227, 0.0, 0.0], [-4.614, 7.991, 0.0], [-0.808, -0.157, 34.677]], "species": ["Ni", "Ni", "Ni", "Ni", "Sc", "Sc", "Sc", "Sc", "Ni", "Si", "Sc", "Ni", "Ni", "Ni", "Sc", "Sc", "Si", "Sc", "Sc", "Si", "Si", "Si", "Si", "C", "C", "C", "C", "C", "C", "C", "C", "C", "Si", "Si", "Si", "Si", "Si", "Si", "Si", "Si", "Si", "C", "C", "C", "C", "C", "C", "C", "C", "C", "Si", "Si", "Si", "Si", "Si", "Si", "Si", "Si", "Si", "C", "C", "C", "C", "C", "C", "C", "C", "C", "Si", "Si", "Si", "Si", "Si", "Si", "Si", "Si", "Si", "C", "C", "C", "C", "C", "C", "C", "C", "C", "Si", "Si", "Si", "Si", "Si", "Si", "Si", "Si", "Si", "C", "C", "C", "C", "C", "C", "C", "C", "C", "Si", "Si", "Si", "Si", "Si", "Si", "Si", "Si", "Si", "C", "C", "C", "C", "C", "C", "C", "C", "C", "Si", "Si", "Si", "Si", "Si", "Si", "Si", "Si", "Si", "C", "C", "C", "C", "C", "C", "C", "C", "C", "Si", "Si", "Si", "Si", "Si", "Si", "Si", "Si", "Si", "C", "C", "C", "C", "C", "C", "C", "C", "C", "Si", "Si", "Si", "Si", "Si", "Si", "Si", "Si", "Si", "Ni", "Ni", "Ni", "Ni", "Sc", "Sc", "Sc", "Sc", "Sc", "Sc", "Ni", "Ni", "Ni", "Ni", "Sc", "Sc", "Sc", "Sc", "Ni", "Ni", "Ni", "Ni", "Sc", "Sc", "Sc", "Sc", "Ni", "Ni", "Ni", "Ni", "Sc", "Sc", "Sc", "Sc", "Ni", "Ni", "Ni", "Ni", "Sc", "Sc", "Sc", "Sc"], "cartesian_positions_angstrom": [[-3.004, 7.279, -13.816], [1.669, 7.177, -13.878], [-0.766, 3.583, -13.623], [3.502, 3.246, -13.269], [3.876, 5.897, -12.824], [-0.658, 6.051, -12.776], [6.108, 3.01, -12.525], [1.322, 3.318, -11.912], [-2.992, 5.769, -11.526], [6.157, 0.272, -11.944], [1.676, 0.466, -11.785], [4.253, 1.617, -11.348], [8.073, 1.698, -11.376], [1.586, 5.966, -11.31], [4.461, 4.239, -10.144], [-1.358, 4.202, -10.128], [6.152, 1.922, -9.948], [3.296, 7.41, -9.965], [-0.236, 7.415, -9.946], [2.762, 1.939, -9.75], [-3.143, 6.973, -9.681], [0.346, 1.782, -9.76], [1.596, 4.494, -9.64], [6.155, 1.766, -7.966], [4.598, 4.432, -7.894], [-1.519, 4.432, -7.899], [3.042, 1.784, -7.872], [0.036, 1.772, -7.882], [-3.072, 7.069, -7.819], [1.54, 4.468, -7.794], [3.081, 7.109, -7.827], [-0.006, 7.108, -7.821], [6.153, 3.575, -7.321], [-1.51, 6.176, -7.245], [4.586, 6.178, -7.247], [7.691, 0.88, -7.272], [1.539, 6.264, -7.237], [3.098, 3.571, -7.229], [4.615, 0.886, -7.273], [-0.016, 3.566, -7.242], [1.542, 0.867, -7.21], [1.538, 6.22, -5.332], [4.615, 0.903, -5.363], [3.074, 3.548, -5.336], [4.613, 6.209, -5.338], [7.689, 0.902, -5.362], [6.152, 3.546, -5.378], [-1.538, 6.208, -5.338], [1.539, 0.878, -5.332], [0.003, 3.546, -5.344], [3.077, 7.105, -4.734], [6.152, 1.787, -4.737], [4.618, 4.435, -4.734], [-3.077, 7.088, -4.724], [-0.002, 1.777, -4.726], [-1.542, 4.433, -4.736], [-0.0, 7.106, -4.734], [3.078, 1.779, -4.724], [1.538, 4.445, -4.726], [3.076, 7.103, -2.836], [6.152, 1.776, -2.836], [4.614, 4.44, -2.836], [-3.076, 7.103, -2.836], [0.0, 1.776, -2.836], [-1.538, 4.44, -2.836], [0.0, 7.103, -2.836], [3.076, 1.776, -2.836], [1.538, 4.44, -2.836], [0.0, 0.0, -2.205], [7.69, 2.664, -2.205], [6.152, 5.327, -2.205], [-1.538, 7.991, -2.205], [1.538, 2.664, -2.205], [0.0, 5.327, -2.205], [1.538, 7.991, -2.205], [4.614, 2.664, -2.205], [3.076, 5.327, -2.205], [0.0, 0.0, -0.312], [7.69, 2.664, -0.312], [6.152, 5.327, -0.312], [-1.538, 7.991, -0.312], [1.538, 2.664, -0.312], [0.0, 5.327, -0.312], [1.538, 7.991, -0.312], [4.614, 2.664, -0.312], [3.076, 5.327, -0.312], [3.076, 7.103, 0.312], [6.152, 1.776, 0.312], [4.614, 4.44, 0.312], [-3.076, 7.103, 0.312], [0.0, 1.776, 0.312], [-1.538, 4.44, 0.312], [0.0, 7.103, 0.312], [3.076, 1.776, 0.312], [1.538, 4.44, 0.312], [3.076, 7.103, 2.199], [6.152, 1.776, 2.199], [4.614, 4.44, 2.199], [-3.076, 7.103, 2.199], [0.0, 1.776, 2.199], [-1.538, 4.44, 2.199], [0.0, 7.103, 2.199], [3.076, 1.776, 2.199], [1.538, 4.44, 2.199], [1.538, 6.215, 2.83], [4.614, 0.888, 2.83], [3.076, 3.552, 2.83], [4.614, 6.215, 2.83], [7.69, 0.888, 2.83], [6.152, 3.552, 2.83], [-1.538, 6.215, 2.83], [1.538, 0.888, 2.83], [0.0, 3.552, 2.83], [1.536, 6.211, 4.73], [4.609, 0.89, 4.73], [3.075, 3.551, 4.74], [4.613, 6.212, 4.73], [7.689, 0.888, 4.729], [6.147, 3.554, 4.73], [-1.539, 6.215, 4.718], [1.541, 0.89, 4.73], [0.003, 3.555, 4.73], [3.075, 7.099, 5.343], [6.147, 1.779, 5.343], [4.61, 4.439, 5.365], [-3.074, 7.102, 5.337], [0.002, 1.779, 5.343], [-1.539, 4.442, 5.338], [-0.004, 7.102, 5.337], [3.075, 1.779, 5.364], [1.54, 4.438, 5.365], [-0.006, 7.101, 7.225], [-3.073, 7.102, 7.224], [-1.539, 4.445, 7.226], [3.074, 7.1, 7.229], [0.003, 1.779, 7.229], [6.147, 1.779, 7.23], [3.075, 1.781, 7.281], [1.541, 4.439, 7.281], [4.608, 4.438, 7.281], [-4.614, 7.992, 7.839], [1.534, 7.991, 7.837], [-1.539, 2.666, 7.841], [-1.54, 7.982, 7.856], [-0.01, 5.332, 7.859], [-3.07, 5.333, 7.857], [1.519, 2.655, 7.912], [3.074, 5.35, 7.913], [4.63, 2.654, 7.913], [-4.611, 7.991, 9.706], [1.527, 7.989, 9.703], [-1.539, 2.67, 9.71], [-0.016, 5.335, 9.756], [-1.542, 7.976, 9.753], [-3.065, 5.337, 9.752], [3.074, 5.376, 9.851], [1.499, 2.644, 9.849], [4.649, 2.644, 9.853], [1.521, 4.45, 10.392], [3.072, 1.755, 10.386], [4.63, 4.454, 10.393], [0.023, 7.12, 10.392], [-3.108, 7.12, 10.392], [-1.542, 4.409, 10.393], [-0.115, 1.71, 10.474], [3.072, 7.244, 10.467], [6.266, 1.707, 10.469], [3.061, 0.023, 11.969], [0.007, 5.319, 11.967], [6.142, 5.332, 11.972], [7.65, 0.851, 12.398], [4.626, 2.654, 12.49], [1.527, 2.657, 12.505], [3.072, 5.358, 12.495], [-1.532, 3.302, 13.191], [-4.043, 7.684, 13.205], [0.934, 7.655, 13.198], [-1.535, 6.229, 13.824], [3.07, 6.565, 14.544], [0.482, 2.053, 14.591], [5.687, 2.035, 14.528], [5.436, 4.914, 14.747], [7.67, 0.893, 15.557], [0.723, 4.898, 14.782], [3.061, 0.887, 14.828], [-1.536, 3.606, 15.791], [-3.869, 7.536, 15.806], [3.082, 3.565, 14.564], [0.739, 7.526, 15.757], [3.115, 5.817, 16.868], [5.097, 2.432, 16.838], [-1.534, 6.274, 16.544], [1.028, 2.394, 16.948], [5.596, 5.03, 17.449], [7.806, 0.829, 18.086], [0.562, 5.01, 17.431], [3.158, 0.846, 17.755], [0.851, 7.569, 18.339], [3.13, 3.347, 18.957], [-3.764, 7.615, 18.41], [-1.541, 3.422, 18.388], [3.153, 6.362, 19.396], [5.498, 2.119, 19.458], [-1.448, 6.179, 19.255], [0.824, 1.952, 19.852], [3.238, 0.694, 20.545], [0.712, 4.671, 19.998], [7.634, 0.821, 20.645], [5.524, 4.869, 20.006]]}}, {"contact_face": "(110)", "contact_strains_percent": [6.9, -4.2], "area_angstrom2": 57.4, "formula": "C63Ni25Sc29Si63", "electron_barrier_eV": 1.22, "hole_barrier_eV": 1.92, "interface_energy_J_per_m2": 1.1, "rough_electron_barrier_at_the_opposite_face_eV": 1.01, "k_mesh": [6, 4, 1], "largest_force_eV_per_angstrom": 0.089, "relaxation_settled": true, "thickest_mixed_layer_angstrom": 0.0, "contact_atoms": 54, "contact_atoms_over_3.6_angstrom_from_the_semiconductors": 40, "structure_from_the_learned_potential": {"lattice_angstrom": [[0.0, 5.327, 0.0], [-10.765, -2.664, 0.0], [-4.487, -3.611, 38.044]], "species": ["Ni", "Sc", "Sc", "Ni", "Sc", "Ni", "Ni", "Sc", "Ni", "Sc", "Sc", "Sc", "Sc", "Sc", "C", "C", "C", "C", "C", "C", "C", "Si", "Si", "Si", "Si", "Si", "Si", "Si", "C", "C", "C", "C", "C", "C", "C", "Si", "Si", "Si", "Si", "Si", "Si", "Si", "C", "C", "C", "C", "C", "C", "C", "Si", "Si", "Si", "Si", "Si", "Si", "Si", "C", "C", "C", "C", "C", "C", "C", "Si", "Si", "Si", "Si", "Si", "Si", "Si", "C", "C", "C", "C", "C", "C", "C", "Si", "Si", "Si", "Si", "Si", "Si", "Si", "C", "C", "C", "C", "C", "C", "C", "Si", "Si", "Si", "Si", "Si", "Si", "Si", "C", "C", "C", "C", "C", "C", "C", "Si", "Si", "Si", "Si", "Si", "Si", "Si", "C", "C", "C", "C", "C", "C", "C", "Si", "Si", "Si", "Si", "Si", "Si", "Si", "C", "C", "C", "C", "C", "C", "C", "Si", "Si", "Si", "Si", "Si", "Si", "Si", "Ni", "Ni", "Ni", "Sc", "Sc", "Sc", "Sc", "Ni", "Ni", "Sc", "Sc", "Sc", "Ni", "Sc", "Ni", "Ni", "Sc", "Sc", "Sc", "Sc", "Ni", "Ni", "Ni", "Ni", "Sc", "Sc", "Sc", "Sc", "Ni", "Ni", "Ni", "Ni", "Sc", "Sc", "Sc", "Sc", "Ni", "Ni", "Ni", "Ni"], "cartesian_positions_angstrom": [[-4.265, 1.598, -14.484], [-4.442, 4.186, -14.542], [-9.676, -0.111, -14.567], [-9.825, 2.486, -14.426], [-7.065, 1.807, -14.4], [-1.609, 3.457, -14.378], [-7.141, -0.852, -14.342], [-1.66, 0.772, -14.161], [-8.308, 0.512, -12.394], [-4.677, 0.844, -12.018], [-9.193, -1.901, -12.047], [-0.086, 3.604, -12.032], [-3.045, 3.493, -12.02], [-6.232, 3.631, -11.978], [-9.248, -0.004, -10.448], [-4.624, 2.632, -10.434], [-10.738, 2.64, -10.433], [-3.103, -0.026, -10.419], [-1.553, 2.7, -10.42], [-6.143, -0.017, -10.388], [-7.694, 2.702, -10.391], [-0.047, 1.75, -9.797], [-3.048, 1.741, -9.772], [-6.192, 1.754, -9.758], [-9.194, 1.759, -9.749], [-1.54, 4.486, -9.752], [-7.705, -0.841, -9.735], [-4.614, -0.917, -9.715], [-10.767, -0.889, -7.9], [-3.077, 1.771, -7.884], [-6.153, 1.774, -7.875], [-9.224, 1.771, -7.871], [-1.537, 4.445, -7.872], [-7.695, -0.882, -7.861], [-4.614, -0.902, -7.849], [-10.764, 0.884, -7.249], [-9.233, -1.777, -7.245], [-4.614, 0.885, -7.24], [-1.536, 0.89, -7.239], [-3.07, 3.546, -7.236], [-6.159, 3.547, -7.23], [-7.689, 0.889, -7.224], [-1.537, 0.889, -5.353], [-9.231, -1.776, -5.355], [-10.765, 0.885, -5.358], [-6.154, 3.55, -5.346], [-7.689, 0.889, -5.343], [-3.073, 3.549, -5.35], [-4.613, 0.888, -5.353], [-10.765, -0.888, -4.722], [-7.692, -0.89, -4.72], [-9.229, 1.776, -4.722], [-4.613, -0.889, -4.723], [-6.151, 1.774, -4.718], [-1.535, 4.438, -4.723], [-3.075, 1.774, -4.72], [-10.765, -0.888, -2.836], [-7.69, -0.888, -2.836], [-9.227, 1.776, -2.836], [-4.614, -0.888, -2.836], [-6.152, 1.776, -2.836], [-1.538, 4.44, -2.836], [-3.076, 1.776, -2.836], [-9.227, 0.0, -2.205], [-6.152, 0.0, -2.205], [-7.69, 2.664, -2.205], [-3.076, 0.0, -2.205], [-4.614, 2.664, -2.205], [0.0, 0.0, -2.205], [-1.538, 2.664, -2.205], [-9.227, 0.0, -0.312], [-6.152, 0.0, -0.312], [-7.69, 2.664, -0.312], [-3.076, 0.0, -0.312], [-4.614, 2.664, -0.312], [0.0, 0.0, -0.312], [-1.538, 2.664, -0.312], [-10.765, -0.888, 0.312], [-7.69, -0.888, 0.312], [-9.227, 1.776, 0.312], [-4.614, -0.888, 0.312], [-6.152, 1.776, 0.312], [-1.538, 4.44, 0.312], [-3.076, 1.776, 0.312], [-10.765, -0.888, 2.199], [-7.69, -0.888, 2.199], [-9.227, 1.776, 2.199], [-4.614, -0.888, 2.199], [-6.152, 1.776, 2.199], [-1.538, 4.44, 2.199], [-3.076, 1.776, 2.199], [-1.538, 0.888, 2.83], [-9.227, -1.776, 2.83], [-10.765, 0.888, 2.83], [-6.152, 3.552, 2.83], [-7.69, 0.888, 2.83], [-3.076, 3.552, 2.83], [-4.614, 0.888, 2.83], [-1.534, 0.881, 4.733], [-9.229, -1.772, 4.736], [-10.762, 0.883, 4.738], [-6.156, 3.556, 4.721], [-7.695, 0.894, 4.728], [-3.071, 3.554, 4.728], [-4.613, 0.895, 4.723], [-10.77, -0.893, 5.364], [-7.688, -0.88, 5.347], [-9.231, 1.782, 5.359], [-4.616, -0.883, 5.328], [-6.157, 1.78, 5.336], [-1.53, 4.431, 5.362], [-3.068, 1.777, 5.341], [-4.617, -0.882, 7.206], [-3.068, 1.772, 7.231], [-6.159, 1.785, 7.226], [-7.679, -0.871, 7.246], [-9.232, 1.789, 7.266], [-1.528, 4.42, 7.271], [-0.008, 1.766, 7.273], [-4.614, 2.67, 7.809], [-3.081, -0.012, 7.826], [-9.233, 0.002, 7.861], [-7.683, 2.684, 7.865], [-6.129, 0.02, 7.862], [-1.543, 2.642, 7.921], [-0.008, 5.327, 7.922], [-4.616, 2.659, 9.675], [-3.1, -0.039, 9.693], [-9.248, 0.003, 9.731], [-7.675, 2.728, 9.786], [-6.087, 0.046, 9.786], [-1.567, 2.61, 9.878], [-0.02, 5.323, 9.876], [-7.654, -0.789, 10.33], [-9.194, 1.771, 10.342], [-3.182, 1.686, 10.358], [-4.579, -0.953, 10.399], [-1.618, 4.427, 10.412], [-6.122, 1.854, 10.417], [-10.721, -0.875, 10.593], [-8.627, 0.337, 12.027], [-3.122, -0.15, 12.128], [-4.882, 2.863, 12.288], [-7.841, 2.914, 12.512], [-0.012, 4.776, 12.635], [-2.045, 2.554, 12.607], [-5.899, 0.157, 12.65], [-10.443, -0.804, 12.982], [-3.883, 1.406, 14.252], [-8.725, 0.378, 14.635], [-3.652, 4.167, 14.559], [-6.176, 2.445, 14.94], [-9.196, 3.071, 14.858], [-1.202, 0.81, 15.0], [-0.696, 3.466, 14.916], [-6.128, -0.227, 15.201], [-2.21, 2.819, 17.008], [-10.149, 1.932, 17.019], [-4.605, 0.77, 16.96], [-7.675, -1.3, 17.058], [-2.052, 0.046, 17.313], [-10.344, -0.692, 16.933], [-4.928, 3.477, 17.078], [-7.424, 1.336, 17.103], [-0.699, 1.118, 19.176], [-8.831, 0.401, 19.286], [-3.529, 4.353, 19.31], [-6.136, 2.374, 19.198], [-0.835, 3.755, 19.238], [-8.791, 3.047, 19.309], [-3.409, 1.683, 19.265], [-6.19, -0.265, 19.126], [-10.224, 2.114, 21.366], [-7.413, -1.204, 21.459], [-2.05, 2.617, 21.426], [-4.854, 0.758, 21.464], [-10.169, -0.577, 21.456], [-7.455, 1.527, 21.468], [-2.13, 0.006, 21.361], [-4.867, 3.334, 21.488]]}, "structure_relaxed_in_r2scan": {"lattice_angstrom": [[0.0, 5.327, 0.0], [-10.765, -2.664, 0.0], [-4.45, -3.643, 38.075]], "species": ["Ni", "Sc", "Sc", "Ni", "Sc", "Ni", "Ni", "Sc", "Ni", "Sc", "Sc", "Sc", "Sc", "Sc", "C", "C", "C", "C", "C", "C", "C", "Si", "Si", "Si", "Si", "Si", "Si", "Si", "C", "C", "C", "C", "C", "C", "C", "Si", "Si", "Si", "Si", "Si", "Si", "Si", "C", "C", "C", "C", "C", "C", "C", "Si", "Si", "Si", "Si", "Si", "Si", "Si", "C", "C", "C", "C", "C", "C", "C", "Si", "Si", "Si", "Si", "Si", "Si", "Si", "C", "C", "C", "C", "C", "C", "C", "Si", "Si", "Si", "Si", "Si", "Si", "Si", "C", "C", "C", "C", "C", "C", "C", "Si", "Si", "Si", "Si", "Si", "Si", "Si", "C", "C", "C", "C", "C", "C", "C", "Si", "Si", "Si", "Si", "Si", "Si", "Si", "C", "C", "C", "C", "C", "C", "C", "Si", "Si", "Si", "Si", "Si", "Si", "Si", "C", "C", "C", "C", "C", "C", "C", "Si", "Si", "Si", "Si", "Si", "Si", "Si", "Ni", "Ni", "Ni", "Sc", "Sc", "Sc", "Sc", "Ni", "Ni", "Sc", "Sc", "Sc", "Ni", "Sc", "Ni", "Ni", "Sc", "Sc", "Sc", "Sc", "Ni", "Ni", "Ni", "Ni", "Sc", "Sc", "Sc", "Sc", "Ni", "Ni", "Ni", "Ni", "Sc", "Sc", "Sc", "Sc", "Ni", "Ni", "Ni", "Ni"], "cartesian_positions_angstrom": [[-4.27, 1.634, -14.43], [-4.476, 4.217, -14.548], [-9.741, -0.113, -14.584], [-9.802, 2.476, -14.416], [-7.074, 1.79, -14.43], [-1.657, 3.459, -14.391], [-7.209, -0.885, -14.371], [-1.689, 0.766, -14.198], [-8.395, 0.447, -12.439], [-4.67, 0.838, -12.006], [-9.171, -1.922, -12.062], [-0.109, 3.624, -12.037], [-3.084, 3.497, -12.046], [-6.23, 3.674, -12.014], [-9.242, -0.004, -10.465], [-4.624, 2.63, -10.425], [-10.743, 2.64, -10.428], [-3.091, -0.02, -10.42], [-1.556, 2.698, -10.419], [-6.142, -0.009, -10.376], [-7.686, 2.698, -10.384], [-0.041, 1.755, -9.81], [-3.052, 1.746, -9.773], [-6.188, 1.76, -9.754], [-9.198, 1.756, -9.765], [-1.544, 4.479, -9.758], [-7.706, -0.847, -9.752], [-4.611, -0.911, -9.737], [-10.765, -0.888, -7.901], [-3.074, 1.773, -7.879], [-6.152, 1.776, -7.866], [-9.222, 1.771, -7.872], [-1.536, 4.446, -7.869], [-7.694, -0.877, -7.862], [-4.612, -0.899, -7.854], [-10.763, 0.885, -7.254], [-9.23, -1.775, -7.253], [-4.612, 0.887, -7.244], [-1.534, 0.891, -7.245], [-3.07, 3.548, -7.24], [-6.157, 3.55, -7.238], [-7.689, 0.892, -7.23], [-1.536, 0.89, -5.349], [-9.23, -1.776, -5.354], [-10.764, 0.886, -5.355], [-6.154, 3.552, -5.345], [-7.689, 0.89, -5.34], [-3.073, 3.55, -5.347], [-4.612, 0.887, -5.349], [-10.764, -0.887, -4.725], [-7.692, -0.888, -4.723], [-9.229, 1.777, -4.725], [-4.613, -0.889, -4.724], [-6.15, 1.776, -4.722], [-1.536, 4.438, -4.726], [-3.075, 1.775, -4.724], [-10.765, -0.888, -2.836], [-7.69, -0.888, -2.836], [-9.227, 1.776, -2.836], [-4.614, -0.888, -2.836], [-6.152, 1.776, -2.836], [-1.538, 4.44, -2.836], [-3.076, 1.776, -2.836], [-9.227, 0.0, -2.205], [-6.152, 0.0, -2.205], [-7.69, 2.664, -2.205], [-3.076, 0.0, -2.205], [-4.614, 2.664, -2.205], [0.0, 0.0, -2.205], [-1.538, 2.664, -2.205], [-9.227, 0.0, -0.312], [-6.152, 0.0, -0.312], [-7.69, 2.664, -0.312], [-3.076, 0.0, -0.312], [-4.614, 2.664, -0.312], [0.0, 0.0, -0.312], [-1.538, 2.664, -0.312], [-10.765, -0.888, 0.312], [-7.69, -0.888, 0.312], [-9.227, 1.776, 0.312], [-4.614, -0.888, 0.312], [-6.152, 1.776, 0.312], [-1.538, 4.44, 0.312], [-3.076, 1.776, 0.312], [-10.765, -0.888, 2.199], [-7.69, -0.888, 2.199], [-9.227, 1.776, 2.199], [-4.614, -0.888, 2.199], [-6.152, 1.776, 2.199], [-1.538, 4.44, 2.199], [-3.076, 1.776, 2.199], [-1.538, 0.888, 2.83], [-9.227, -1.776, 2.83], [-10.765, 0.888, 2.83], [-6.152, 3.552, 2.83], [-7.69, 0.888, 2.83], [-3.076, 3.552, 2.83], [-4.614, 0.888, 2.83], [-1.532, 0.879, 4.725], [-9.228, -1.774, 4.733], [-10.761, 0.881, 4.732], [-6.155, 3.554, 4.714], [-7.697, 0.89, 4.723], [-3.069, 3.554, 4.718], [-4.614, 0.895, 4.714], [-10.769, -0.895, 5.369], [-7.687, -0.883, 5.352], [-9.231, 1.781, 5.364], [-4.615, -0.883, 5.323], [-6.16, 1.778, 5.337], [-1.528, 4.429, 5.361], [-3.066, 1.777, 5.336], [-4.615, -0.881, 7.188], [-3.065, 1.772, 7.211], [-6.163, 1.784, 7.218], [-7.678, -0.87, 7.243], [-9.228, 1.788, 7.264], [-1.526, 4.42, 7.259], [-0.008, 1.764, 7.274], [-4.612, 2.669, 7.796], [-3.079, -0.012, 7.815], [-9.231, 0.001, 7.866], [-7.682, 2.688, 7.878], [-6.121, 0.02, 7.867], [-1.548, 2.643, 7.924], [-0.007, 5.322, 7.931], [-4.61, 2.662, 9.635], [-3.095, -0.037, 9.668], [-9.237, 0.006, 9.737], [-7.667, 2.732, 9.792], [-6.078, 0.047, 9.776], [-1.567, 2.617, 9.862], [-0.011, 5.316, 9.878], [-7.634, -0.777, 10.347], [-9.176, 1.773, 10.362], [-3.189, 1.689, 10.354], [-4.565, -0.964, 10.414], [-1.626, 4.43, 10.424], [-6.099, 1.862, 10.429], [-10.732, -0.874, 10.595], [-8.575, 0.349, 12.08], [-3.157, -0.141, 12.191], [-4.934, 2.834, 12.4], [-7.807, 2.913, 12.529], [-0.01, 4.774, 12.644], [-2.116, 2.572, 12.612], [-5.844, 0.17, 12.669], [-10.478, -0.781, 12.931], [-3.903, 1.424, 14.319], [-8.776, 0.326, 14.654], [-3.606, 4.208, 14.636], [-6.167, 2.457, 14.978], [-9.148, 3.016, 14.865], [-1.134, 0.908, 14.976], [-0.691, 3.56, 14.944], [-6.126, -0.204, 15.209], [-2.209, 2.759, 17.028], [-10.171, 1.964, 17.024], [-4.647, 0.753, 16.991], [-7.625, -1.27, 17.066], [-2.045, 0.005, 17.253], [-10.306, -0.675, 17.035], [-4.915, 3.454, 17.139], [-7.491, 1.378, 17.096], [-0.75, 1.05, 19.211], [-8.861, 0.39, 19.286], [-3.518, 4.356, 19.313], [-6.161, 2.365, 19.23], [-0.834, 3.685, 19.258], [-8.816, 3.061, 19.29], [-3.448, 1.696, 19.258], [-6.198, -0.276, 19.223], [-10.214, 2.07, 21.38], [-7.463, -1.225, 21.485], [-2.086, 2.597, 21.44], [-4.85, 0.742, 21.494], [-10.221, -0.61, 21.488], [-7.437, 1.501, 21.49], [-2.124, -0.03, 21.405], [-4.9, 3.343, 21.473]]}}, {"contact_face": "(111)", "contact_strains_percent": [5.6, 5.6], "area_angstrom2": 57.4, "formula": "C57Ni22Sc21Si61", "electron_barrier_eV": 0.96, "hole_barrier_eV": 2.17, "interface_energy_J_per_m2": 1.12, "rough_electron_barrier_at_the_opposite_face_eV": 1.46, "k_mesh": [4, 4, 1], "largest_force_eV_per_angstrom": 0.051, "relaxation_settled": true, "thickest_mixed_layer_angstrom": 2.0, "contact_atoms": 43, "contact_atoms_over_3.6_angstrom_from_the_semiconductors": 21, "structure_from_the_learned_potential": {"lattice_angstrom": [[-1.538, 7.991, 0.0], [-6.152, -5.327, 0.0], [-2.468, 0.826, 33.864]], "species": ["Ni", "Ni", "Ni", "Sc", "Sc", "Sc", "Ni", "Si", "Ni", "Ni", "Ni", "Sc", "Si", "Sc", "Si", "Si", "Si", "Sc", "C", "C", "C", "C", "C", "C", "C", "Si", "Si", "Si", "Si", "Si", "Si", "Si", "C", "C", "C", "C", "C", "C", "C", "Si", "Si", "Si", "Si", "Si", "Si", "Si", "C", "C", "C", "C", "C", "C", "C", "Si", "Si", "Si", "Si", "Si", "Si", "Si", "C", "C", "C", "C", "C", "C", "C", "Si", "Si", "Si", "Si", "Si", "Si", "Si", "C", "C", "C", "C", "C", "C", "C", "Si", "Si", "Si", "Si", "Si", "Si", "Si", "C", "C", "C", "C", "C", "C", "C", "Si", "Si", "Si", "Si", "Si", "Si", "Si", "C", "C", "C", "C", "C", "C", "C", "Si", "Si", "Si", "Si", "Si", "Si", "Si", "C", "C", "C", "C", "C", "C", "C", "Si", "Si", "Si", "Si", "Si", "Si", "Si", "Ni", "Ni", "Ni", "C", "Sc", "Sc", "Sc", "Ni", "Ni", "Ni", "Sc", "Sc", "Sc", "Ni", "Ni", "Ni", "Sc", "Sc", "Sc", "Ni", "Ni", "Ni", "Sc", "Sc", "Sc", "Ni", "Ni", "Ni", "Sc", "Sc", "Sc"], "cartesian_positions_angstrom": [[-6.092, -1.75, -13.59], [-4.489, 2.599, -13.37], [-1.457, -0.744, -13.013], [-2.235, 1.799, -12.515], [-3.834, -2.553, -12.351], [-6.682, 0.775, -12.276], [-4.078, -0.082, -11.727], [-6.142, -4.472, -11.446], [-5.486, 3.059, -11.3], [-6.43, -1.692, -11.259], [-3.056, 4.099, -11.241], [-1.828, -0.906, -10.3], [-1.532, 4.932, -9.859], [-4.165, 1.6, -9.87], [-4.673, -1.323, -9.877], [-4.694, 4.584, -9.772], [-6.795, 1.969, -9.746], [-1.245, 2.31, -9.4], [-1.522, 4.431, -7.948], [-6.165, 1.801, -7.919], [-4.615, -0.895, -7.94], [-1.538, -0.899, -7.89], [-3.034, 1.759, -7.89], [-4.63, 4.429, -7.879], [-6.169, -3.548, -7.745], [-3.052, -1.766, -7.276], [-3.084, 3.544, -7.277], [-1.571, 6.216, -7.262], [-6.182, 3.577, -7.237], [-4.6, 0.876, -7.249], [-6.127, -1.772, -7.214], [-1.535, 0.817, -7.178], [-1.545, 0.876, -5.304], [-3.067, 3.558, -5.372], [-6.153, -1.759, -5.333], [-1.536, 6.212, -5.363], [-3.086, -1.779, -5.363], [-4.618, 0.887, -5.366], [-6.143, 3.544, -5.34], [-6.149, -3.554, -4.724], [-1.538, 4.447, -4.72], [-4.611, -0.89, -4.718], [-6.157, 1.775, -4.724], [-1.545, -0.9, -4.72], [-3.074, 1.782, -4.726], [-4.613, 4.438, -4.727], [-6.152, -3.552, -2.836], [-1.538, 4.44, -2.836], [-4.614, -0.888, -2.836], [-6.152, 1.776, -2.836], [-1.538, -0.888, -2.836], [-3.076, 1.776, -2.836], [-4.614, 4.44, -2.836], [-4.614, -2.664, -2.205], [-6.152, 0.0, -2.205], [-3.076, 0.0, -2.205], [-4.614, 2.664, -2.205], [0.0, 0.0, -2.205], [-1.538, 2.664, -2.205], [-3.076, 5.327, -2.205], [-4.614, -2.664, -0.312], [-6.152, 0.0, -0.312], [-3.076, 0.0, -0.312], [-4.614, 2.664, -0.312], [0.0, 0.0, -0.312], [-1.538, 2.664, -0.312], [-3.076, 5.327, -0.312], [-6.152, -3.552, 0.312], [-1.538, 4.44, 0.312], [-4.614, -0.888, 0.312], [-6.152, 1.776, 0.312], [-1.538, -0.888, 0.312], [-3.076, 1.776, 0.312], [-4.614, 4.44, 0.312], [-6.152, -3.552, 2.199], [-1.538, 4.44, 2.199], [-4.614, -0.888, 2.199], [-6.152, 1.776, 2.199], [-1.538, -0.888, 2.199], [-3.076, 1.776, 2.199], [-4.614, 4.44, 2.199], [-1.538, 0.888, 2.83], [-3.076, 3.552, 2.83], [-6.152, -1.776, 2.83], [-1.538, 6.215, 2.83], [-3.076, -1.776, 2.83], [-4.614, 0.888, 2.83], [-6.152, 3.552, 2.83], [-1.537, 0.884, 4.734], [-3.077, 3.547, 4.726], [-6.152, -1.775, 4.734], [-1.541, 6.22, 4.731], [-3.069, -1.774, 4.735], [-4.618, 0.888, 4.726], [-6.145, 3.556, 4.727], [-6.148, -3.556, 5.342], [-1.547, 4.444, 5.338], [-4.607, -0.886, 5.342], [-6.155, 1.784, 5.341], [-1.536, -0.888, 5.369], [-3.08, 1.768, 5.341], [-4.606, 4.442, 5.351], [-3.08, 1.767, 7.233], [-1.557, 4.449, 7.229], [-6.155, 1.788, 7.235], [-4.602, -0.881, 7.237], [-6.147, -3.56, 7.238], [-4.605, 4.443, 7.254], [-1.534, -0.888, 7.296], [-6.159, 0.006, 7.806], [-1.543, 2.665, 7.81], [-4.609, -2.661, 7.841], [-4.611, 2.662, 7.862], [-3.07, 0.009, 7.9], [-7.68, 2.664, 7.903], [-3.085, 5.326, 7.925], [-6.165, -0.006, 9.661], [-1.545, 2.671, 9.671], [-4.603, -2.668, 9.727], [-4.611, 2.648, 9.755], [-3.061, 0.019, 9.854], [-7.666, 2.662, 9.869], [-3.11, 5.312, 9.893], [-4.646, -0.874, 10.294], [-6.174, -3.499, 10.31], [-1.51, 4.413, 10.328], [-3.061, 1.84, 10.417], [-6.097, 1.72, 10.405], [-4.691, 4.374, 10.485], [-1.526, -0.885, 10.575], [-6.182, -0.016, 11.868], [-1.506, 2.605, 11.908], [-4.923, -2.355, 11.966], [-5.012, 4.282, 12.346], [-5.715, -4.883, 12.645], [-3.431, 0.056, 12.626], [-2.83, 4.966, 12.676], [-4.496, 2.64, 13.365], [-1.453, -0.808, 14.015], [-6.316, -1.661, 13.728], [-3.787, -2.669, 14.396], [-1.926, 1.944, 14.478], [-6.442, 0.801, 14.391], [-3.905, 0.094, 15.306], [-5.71, -4.587, 15.299], [-2.405, 4.59, 15.258], [-1.52, -0.916, 16.382], [-4.576, 2.705, 16.013], [-6.121, -1.696, 16.286], [-6.465, 1.013, 16.961], [-2.135, 1.766, 17.106], [-3.637, -2.646, 17.126], [-4.097, 0.042, 18.021], [-5.576, -4.392, 17.896], [-2.648, 4.352, 17.853], [-1.705, -0.952, 18.998], [-4.669, 2.682, 18.71], [-6.278, -1.84, 18.868], [-6.737, 0.873, 19.501], [-1.962, 1.68, 19.698], [-3.628, -2.65, 19.783]]}, "structure_relaxed_in_r2scan": {"lattice_angstrom": [[-1.538, 7.991, 0.0], [-6.152, -5.327, 0.0], [-2.442, 0.779, 33.834]], "species": ["Ni", "Ni", "Ni", "Sc", "Sc", "Sc", "Ni", "Si", "Ni", "Ni", "Ni", "Sc", "Si", "Sc", "Si", "Si", "Si", "Sc", "C", "C", "C", "C", "C", "C", "C", "Si", "Si", "Si", "Si", "Si", "Si", "Si", "C", "C", "C", "C", "C", "C", "C", "Si", "Si", "Si", "Si", "Si", "Si", "Si", "C", "C", "C", "C", "C", "C", "C", "Si", "Si", "Si", "Si", "Si", "Si", "Si", "C", "C", "C", "C", "C", "C", "C", "Si", "Si", "Si", "Si", "Si", "Si", "Si", "C", "C", "C", "C", "C", "C", "C", "Si", "Si", "Si", "Si", "Si", "Si", "Si", "C", "C", "C", "C", "C", "C", "C", "Si", "Si", "Si", "Si", "Si", "Si", "Si", "C", "C", "C", "C", "C", "C", "C", "Si", "Si", "Si", "Si", "Si", "Si", "Si", "C", "C", "C", "C", "C", "C", "C", "Si", "Si", "Si", "Si", "Si", "Si", "Si", "Ni", "Ni", "Ni", "C", "Sc", "Sc", "Sc", "Ni", "Ni", "Ni", "Sc", "Sc", "Sc", "Ni", "Ni", "Ni", "Sc", "Sc", "Sc", "Ni", "Ni", "Ni", "Sc", "Sc", "Sc", "Ni", "Ni", "Ni", "Sc", "Sc", "Sc"], "cartesian_positions_angstrom": [[-6.074, -1.681, -13.581], [-4.49, 2.63, -13.38], [-1.474, -0.752, -12.95], [-2.235, 1.836, -12.525], [-3.835, -2.55, -12.328], [-6.709, 0.754, -12.282], [-4.088, -0.073, -11.718], [-6.166, -4.537, -11.448], [-5.482, 3.034, -11.298], [-6.446, -1.696, -11.234], [-3.027, 4.17, -11.262], [-1.83, -0.933, -10.3], [-1.532, 4.916, -9.834], [-4.149, 1.547, -9.875], [-4.661, -1.341, -9.869], [-4.675, 4.531, -9.777], [-6.781, 1.971, -9.745], [-1.244, 2.268, -9.414], [-1.517, 4.432, -7.939], [-6.166, 1.798, -7.919], [-4.611, -0.9, -7.942], [-1.536, -0.898, -7.888], [-3.032, 1.762, -7.89], [-4.625, 4.428, -7.882], [-6.162, -3.553, -7.752], [-3.049, -1.768, -7.28], [-3.081, 3.541, -7.277], [-1.566, 6.22, -7.258], [-6.173, 3.573, -7.241], [-4.597, 0.876, -7.255], [-6.125, -1.775, -7.222], [-1.535, 0.816, -7.182], [-1.544, 0.879, -5.305], [-3.068, 3.558, -5.366], [-6.152, -1.76, -5.334], [-1.537, 6.212, -5.356], [-3.086, -1.778, -5.361], [-4.618, 0.886, -5.366], [-6.142, 3.544, -5.342], [-6.148, -3.553, -4.729], [-1.538, 4.445, -4.724], [-4.611, -0.89, -4.724], [-6.156, 1.776, -4.728], [-1.545, -0.899, -4.722], [-3.075, 1.781, -4.729], [-4.613, 4.439, -4.731], [-6.152, -3.552, -2.836], [-1.538, 4.44, -2.836], [-4.614, -0.888, -2.836], [-6.152, 1.776, -2.836], [-1.538, -0.888, -2.836], [-3.076, 1.776, -2.836], [-4.614, 4.44, -2.836], [-4.614, -2.664, -2.205], [-6.152, 0.0, -2.205], [-3.076, 0.0, -2.205], [-4.614, 2.664, -2.205], [0.0, 0.0, -2.205], [-1.538, 2.664, -2.205], [-3.076, 5.327, -2.205], [-4.614, -2.664, -0.312], [-6.152, 0.0, -0.312], [-3.076, 0.0, -0.312], [-4.614, 2.664, -0.312], [0.0, 0.0, -0.312], [-1.538, 2.664, -0.312], [-3.076, 5.327, -0.312], [-6.152, -3.552, 0.312], [-1.538, 4.44, 0.312], [-4.614, -0.888, 0.312], [-6.152, 1.776, 0.312], [-1.538, -0.888, 0.312], [-3.076, 1.776, 0.312], [-4.614, 4.44, 0.312], [-6.152, -3.552, 2.199], [-1.538, 4.44, 2.199], [-4.614, -0.888, 2.199], [-6.152, 1.776, 2.199], [-1.538, -0.888, 2.199], [-3.076, 1.776, 2.199], [-4.614, 4.44, 2.199], [-1.538, 0.888, 2.83], [-3.076, 3.552, 2.83], [-6.152, -1.776, 2.83], [-1.538, 6.215, 2.83], [-3.076, -1.776, 2.83], [-4.614, 0.888, 2.83], [-6.152, 3.552, 2.83], [-1.54, 0.883, 4.732], [-3.08, 3.547, 4.723], [-6.154, -1.776, 4.731], [-1.543, 6.221, 4.728], [-3.07, -1.775, 4.733], [-4.62, 0.887, 4.723], [-6.148, 3.556, 4.724], [-6.15, -3.557, 5.344], [-1.55, 4.444, 5.338], [-4.609, -0.887, 5.344], [-6.156, 1.784, 5.344], [-1.537, -0.888, 5.373], [-3.084, 1.768, 5.344], [-4.609, 4.44, 5.354], [-3.086, 1.766, 7.232], [-1.561, 4.448, 7.221], [-6.158, 1.785, 7.232], [-4.605, -0.885, 7.234], [-6.152, -3.56, 7.235], [-4.612, 4.439, 7.252], [-1.538, -0.888, 7.299], [-6.162, 0.0, 7.805], [-1.548, 2.666, 7.809], [-4.616, -2.664, 7.851], [-4.617, 2.659, 7.874], [-3.077, 0.009, 7.91], [-7.681, 2.664, 7.911], [-3.091, 5.323, 7.928], [-6.172, -0.013, 9.654], [-1.557, 2.674, 9.661], [-4.612, -2.676, 9.734], [-4.622, 2.645, 9.76], [-3.075, 0.021, 9.861], [-7.672, 2.662, 9.864], [-3.117, 5.308, 9.885], [-4.66, -0.88, 10.309], [-6.199, -3.499, 10.332], [-1.519, 4.413, 10.345], [-3.066, 1.849, 10.424], [-6.109, 1.705, 10.413], [-4.696, 4.366, 10.5], [-1.53, -0.888, 10.55], [-6.189, -0.025, 11.902], [-1.537, 2.608, 11.953], [-4.939, -2.346, 11.976], [-4.992, 4.276, 12.36], [-5.663, -4.876, 12.63], [-3.406, 0.063, 12.604], [-2.85, 4.978, 12.684], [-4.417, 2.604, 13.357], [-1.401, -0.758, 14.006], [-6.287, -1.656, 13.749], [-3.774, -2.682, 14.362], [-1.918, 1.981, 14.475], [-6.394, 0.797, 14.367], [-3.886, 0.158, 15.244], [-5.706, -4.542, 15.293], [-2.307, 4.609, 15.254], [-1.529, -0.922, 16.337], [-4.59, 2.701, 16.034], [-6.082, -1.714, 16.288], [-6.489, 0.946, 16.95], [-2.142, 1.737, 17.112], [-3.637, -2.663, 17.088], [-4.088, 0.031, 18.002], [-5.58, -4.4, 17.889], [-2.615, 4.352, 17.841], [-1.672, -0.945, 18.957], [-4.658, 2.674, 18.692], [-6.211, -1.819, 18.862], [-6.733, 0.88, 19.49], [-1.957, 1.682, 19.683], [-3.611, -2.661, 19.741]]}}], "notes_on_the_results": {"notes": ["the chemical potentials given are in the middle of the range that the two crystals allow; the search could add or remove atoms at those, as if from a reservoir, and the interface energy includes what that gained; had the two crystals been their only source, with pure elements left over, the same cells would give about 1.4 J/m², or less if those elements reacted in turn", "in 2 of its 3 cells the two crystals have mixed, so the interface isn't abrupt: the barrier there is that of the mixed layer found, and not of the contact's own crystal and face, and the interface energy includes the heat of that reaction, as far as this thin cell and short search let it go"]}, "run_times": ["structure search with the learned potential PET-MAD, 3 runs (161 to 209 atoms): 818 to 991 s each on 16 vCPUs (AMD EPYC, Intel Xeon).", "r²SCAN relaxation in our DFT code, 3 runs (161 to 209 atoms): 109 to 388 s each on 16 vCPUs (AMD EPYC, Intel Xeon).", "r²SCAN single point in our DFT code (209 atoms): 2,727 s on 16 vCPUs (Intel Xeon).", "r²SCAN single point in our DFT code, 2 runs (161 to 180 atoms): 263 to 451 s each on 16 vCPUs (Intel Xeon)."]}